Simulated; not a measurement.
{"formula": "AgMnO2", "space_group": "C2/m", "property": "lattice thermal conductivity", "of": {"temperature_K": 600}, "method": {"name": "the phonons' Boltzmann equation with three-phonon, four-phonon and isotope scattering but none by spins, and wave-like tunnelling between branches, on forces from r²SCAN+U", "program": "The DFT code, phono3py 4.13 and FourPhonon 1.3, with our own scripts for the force constants", "known_error": "In our test of r²SCAN near 300 K on 7 crystals with such strongly damped phonons, it was typically a factor of 1.4 from the measured value, and mostly too low. None of those was a metal or a magnet, or held hydrogen."}, "notes": ["The crystal is taken as perfectly ordered, and any mixing of its elements on one kind of site, as in a solid solution, would usually lower the conductivity, and greatly if their masses differ widely.", "The conductivity is a mean over directions, for the perfect lattice as it is at 0 K, whether or not that survives to this temperature.", "The force constants were fitted to the forces in 140 randomly displaced supercells, with Born charges found by perturbation theory with PBEsol+U, on the crystal as relaxed in that, with a U of 3.9 eV on Mn.", "The strongest bonds set the cubic forces' share, which says little of a loosely held atom.", "The carriers' medians are weighted by the heat that each mode carries, and that of the free path needn't be the product of the other two. These medians follow whichever modes still carry the heat, so more scattering can raise them.", "The carriers' speed along a direction is only its part that way, and the figures that name no direction are of the mean.", "Branches are counted from the lowest at each wavevector.", "The phonons' mesh has 3,762 wavevectors, and a listed mode's share of the heat is that of all its equivalent wavevectors together. The modes nearest Γ also stand for the longer waves that the mesh misses, so their shares, and those of the lowest frequencies, depend on the mesh. The four-phonon rates are sampled at random, so the lifetime and share of a mode that is scattered mostly that way can be far off.", "Tunnelling between branches is in the conductivity, and is left out of the shares of the heat and of the medians.", "The grains' walls are taken to scatter every phonon. The values by axis within one grain have the bulk crystal's tunnelling.", "The heat capacity and the diffusivity too are the vibrations' alone.", "Wavevectors q are in the reciprocal axes of the conventional cell.", "The remaining notes are on the crystal's structure and ground state.", "In our tests on oxides, the gap in r²SCAN with a U missed measured ones by 0.5 eV on average, and was about as often too wide as too narrow.", "r²SCAN+U can choose the wrong magnetic order, or give one to a crystal that really has none."], "caution": "Some of these results are doubtful; see the notes after them.", "structure": {"cell": {"a": 5.595, "b": 2.901, "c": 6.348, "beta": 101.94}, "sites": [["Ag", "2a", 0, 0, 0], ["Mn", "2d", 0, 0.5, 0.5], ["O", "4i", 0.099, 0, 0.3353]], "relaxed_in": "r²SCAN+U (U = 1.7 eV on Mn)", "starting_structure": "a calculated one from the Materials Cloud three-dimensional crystals database, as copied in the data set Massive Atomic Diversity"}, "values": {"conductivity_W_per_m_K": 10, "conductivity_by_axis_W_per_m_K": {"a": 4.0, "b": 14, "c": 12}, "principal_conductivities_W_per_m_K": [4.0, 12, 14], "isotopically_pure_conductivity_W_per_m_K": 10, "conductivity_in_100_nm_grains_W_per_m_K": 7.2, "conductivity_by_axis_within_one_100_nm_grain_W_per_m_K": {"a": 3.2, "b": 12, "c": 6.9}, "frequency_below_which_heat_is_carried_in_100_nm_grains_cm-1": {"50%": 117, "90%": 359}, "percent_of_heat_by_the_lowest_three_branches_in_100_nm_grains": 47, "lattice_thermal_diffusivity_mm2_per_s": 3.3, "isochoric_heat_capacity_MJ_per_m3_K": 3.09, "heat_carriers": {"median_free_path_nm": 20, "median_speed_km_per_s": 3.8, "median_lifetime_ps": 5.2, "percent_of_heat_capacity_that_carries_half_the_heat": 1.9}, "heat_carriers_along_the_best_direction": {"median_speed_km_per_s": 3.4, "median_lifetime_ps": 3.1, "percent_of_heat_capacity_that_carries_half_the_heat": 2.0}, "heat_carriers_along_the_worst_direction": {"median_speed_km_per_s": 2.0, "median_lifetime_ps": 3.8, "percent_of_heat_capacity_that_carries_half_the_heat": 1.4}, "frequency_below_which_heat_is_carried_cm-1": {"50%": 90, "90%": 283}, "percent_of_heat_by_frequency_cm-1": {"0 to 50": 34, "50 to 100": 21, "100 to 150": 19, "150 to 200": 8, "200 to 250": 6, "250 to 300": 3, "300 to 350": 2, "350 to 400": 2, "400 to 450": 1, "over 450": 4}, "percent_of_heat_by_branch": {"1": 20, "2": 16, "3": 22, "4": 13, "5": 15, "6": 6, "7 to 12": 9}, "modes_that_carry_the_most_heat": [{"branch": 1, "at": "q = (1/11, 0, 0)", "equivalent_wavevectors": 2, "frequency_cm-1": 10, "speed_km_per_s": 5.2, "lifetime_ps": 230, "percent_of_heat": 4.8}, {"branch": 1, "at": "q = (1/11, 1/19, 0)", "equivalent_wavevectors": 4, "frequency_cm-1": 15, "speed_km_per_s": 4.0, "lifetime_ps": 110, "percent_of_heat": 2.5}, {"branch": 3, "at": "q = (0, 1/19, 0)", "equivalent_wavevectors": 2, "frequency_cm-1": 37, "speed_km_per_s": 5.4, "lifetime_ps": 52, "percent_of_heat": 1.3}, {"branch": 1, "at": "q = (2/11, 1/19, 0)", "equivalent_wavevectors": 4, "frequency_cm-1": 24, "speed_km_per_s": 4.4, "lifetime_ps": 58, "percent_of_heat": 1.2}, {"branch": 3, "at": "q = (1/11, 1/19, 0)", "equivalent_wavevectors": 4, "frequency_cm-1": 41, "speed_km_per_s": 4.6, "lifetime_ps": 35, "percent_of_heat": 1.1}, {"branch": 1, "at": "q = (2/11, 0, 0)", "equivalent_wavevectors": 2, "frequency_cm-1": 21, "speed_km_per_s": 4.9, "lifetime_ps": 73, "percent_of_heat": 1.0}, {"branch": 3, "at": "q = (1/11, 0, −1/9)", "equivalent_wavevectors": 2, "frequency_cm-1": 36, "speed_km_per_s": 6.9, "lifetime_ps": 26, "percent_of_heat": 1.0}, {"branch": 3, "at": "q = (0, 1/19, 1/9)", "equivalent_wavevectors": 4, "frequency_cm-1": 49, "speed_km_per_s": 6.0, "lifetime_ps": 19, "percent_of_heat": 1.0}], "heat_capacity_weighted_anharmonic_linewidth_percent_of_frequency": 4.5, "that_linewidth_without_four_phonon_scattering_percent": 2.4, "cubic_forces_at_classical_thermal_displacements_percent_of_harmonic": 25, "four_phonon_percent_of_heat_carrying_phonons_scattering": 21, "tunnelling_percent_of_conductivity": 2}, "ground_state": {"method": "r²SCAN+U", "program": "dft", "energy_above_hull_meV_per_atom": 0, "magnetic_order": "antiferromagnetic"}, "notes_on_the_results": {"notes": ["The direction of the lowest principal value lies along a.", "The forces are those of the antiferromagnetic state that was calculated, at 0 K. Its spins or orbitals then have less symmetry than the crystal, so the fit averages the force constants over their domains, and misses the harmonic forces by 1.8%. Heat that the spins carry is left out, and so is their scattering of phonons. That scattering would lower the lattice's part, above all where the spins are disordered. In our test at 300 K, MnF₂, MnO and MnTe, and NiO and Fe₂O₃ with a U, came out at 0.7 to 1.4 times their measured conductivities, but Cr₂O₃ at 3.4 times.", "The conductivity would be 47% higher without four-phonon scattering, and 2% lower in the relaxation-time approximation. The rise without four-phonon scattering is more than those collisions' share suggests, partly since it rests on modes with little other scattering, which are sampled coarsely.", "Our own correction for the longest sound waves, which phono3py's mesh samples poorly, gives 8% of the conductivity.", "Tunnelling isn't calculated again for the mean values without four-phonon scattering, with one isotope of each element and in grains, but is held at 0.22 W/(m K).", "By the fitted force constants, the lowest optical mode at Γ is 82 cm⁻¹, moving the atoms mostly along a, with 44% of its kinetic energy on Ag, 41% on Mn and 15% on O; and the lowest mode of the waves that double the cell, at q = (0, 0, 1/2), is 30 cm⁻¹, moving the atoms mostly along a, with 65% of its kinetic energy on Mn and 35% on O. Under 40 cm⁻¹ the fit can be off by tens of cm⁻¹, and can hide a weak instability.", "At 600 K its phonons are strongly damped. Heat then also shifts their frequencies, which is left out, and can change the value by a third or more.", "A separate calculation of its harmonic spectrum, by frozen waves, found no imaginary mode at its own wavevectors.", "The remaining notes are on the crystal's structure and ground state.", "In its magnetic order, a distortion strains the crystal by up to 0.3%, which is averaged out in the structure that is given."]}, "run_times": {"this_property": ["Drawing of randomly displaced supercells: 2 s on 4 vCPUs (AMD EPYC).", "r²SCAN+U single point, 130 runs (spin-polarised): from 12 s (24 atoms, 3×3×3 k-mesh) to 51 s (40 atoms, 24 k-points) on 16 vCPUs (AMD EPYC), summing to 56 min.", "r²SCAN+U single point, 14 runs (24 atoms, 18 k-points, spin-polarised): 33 to 48 s each on 4 vCPUs (AMD EPYC), summing to 9.6 min.", "PBEsol+U single point, 4 runs (8 atoms, spin-polarised): from 9 s (60 k-points, light settings) to 14 s (84 k-points) on 4 vCPUs (AMD EPYC), summing to 47 s.", "PBEsol+U single point, 2 runs (8 atoms, spin-polarised): 16 s (400 k-points) and 22 s (480 k-points) on 16 vCPUs (AMD EPYC).", "PBEsol+U search for the lowest filling of the orbitals, 2 runs (8 atoms, 30 k-points, spin-polarised, light settings): 5 s each on 4 vCPUs (AMD EPYC).", "PBEsol+U relaxation, 2 runs (8 atoms, spin-polarised): 14 s (84 k-points, 6 steps) and 16 s (192 k-points, 2 steps) on 16 vCPUs (AMD EPYC).", "PBEsol+U single point with band energies, 3 runs (8 atoms, 400 k-points, spin-polarised): from 10 s (bands at 82 k-points) to 21 s (bands at 646 k-points) on 16 vCPUs (AMD EPYC), summing to 43 s.", "PBEsol+U DFPT permittivity and Born charges with their ground state (8 atoms, 216 k-points, 240-point k-mesh for the field's response in a reduced basis, 1,344-point k-mesh for the sum of the electric susceptibility, spin-polarised): 3.9 min on 16 vCPUs (AMD EPYC).", "phono3py and FourPhonon, phonon Boltzmann transport with three-phonon scattering and randomly sampled four-phonon processes, after a fit of force constants to given forces (4 atoms, 3,762 three-phonon q-points): 8.5 min on 16 vCPUs (AMD EPYC).", "Together these used 19 vCPU-hours."]}}